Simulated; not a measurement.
{"material": "amorphous W₆₄B₃₆", "family": "amorphous metals", "design": {"base": "W", "second": "B", "second_percent": 36, "third": null, "third_percent": 0, "fourth": null, "fourth_percent": 0}, "nominal_atomic_percent": {"B": 36.0, "W": 64.0}, "method": "One cell of this glass, which learned potentials quenched from the melt and DFT then relaxed. One cell's values scatter about the glass's. So fast a quench leaves more disorder than a real glass has, and the composition may really crystallise or unmix. VASP then calculated the cells in r²SCAN at one k-point, without spin. A cell counts as relaxed if no force is over 0.15 eV/Å. A learned potential proposes how the ions follow a strain, and directions in which it slides are pinned. That can leave one cell's modulus a fifth too high. The moduli are Voigt's averages, an upper bound. Neighbours are counted within the mean of their solid-angle shells (but within 0.4 Å of the sum of their covalent radii for a pair of B or P with B, Si, P or Ge), and their means are over the atoms. The mean bond length averages each kind of bond's median. The formation energy is from the elements' crystals and molecules, whose runs had their own cutoff and k-meshes, with no correction.", "check_against_measurements": {"summary": "Against measurements on amorphous metals, this method's mean error, and its root-mean-square error in a change, were: density 3% high and 9% (31 cases); Young's modulus 9% low and 17% (58 cases, and 2 with no value). Over amorphous materials of all sorts, they were 1% high and 2% for 50 bond lengths, and 1% high and 13% for 53 coordination numbers. No formation energy or thermal conductivity was compared. Magnetisations were compared almost only for alloys rich in Fe, Co and Ni. The spins start parallel, so a dilute alloy can keep a moment here and really be no ferromagnet, as Co₄₅Y₅₅ did, with 0.12 T.", "properties": {"density": {"bar": "missed, with an error in a change of 9%, against a bar of 5.5% and 80% for predicting no change", "least_change_taken_as_resolved": "10%"}, "Young's modulus": {"bar": "missed, with an error in a change of 17% (20% among films), against a bar of 11% and 81% for predicting no change", "least_change_taken_as_resolved": "22%"}}}, "caution": "Some of these results are doubtful; see the notes after them.", "atoms_in_the_cell": {"B": 36, "W": 64}, "density_g_per_cm3": 15.988, "mean_coordination": 11.46, "mean_bond_length_angstrom": 2.613, "formation_energy_ev_per_atom": 0.071, "failures": ["It gave no elastic constants. The learned potential, which proposes the ions' moves, kept sliding into other minima."], "structure_from_the_learned_potential": {"cubic_cell_side_angstrom": 10.825, "positions_angstrom": {"B": [[1.164, 9.525, 10.582], [2.089, 0.525, 2.07], [2.457, 1.296, 7.914], [9.282, 2.057, 10.371], [7.278, 1.592, 9.603], [2.832, 5.184, 6.367], [0.074, 4.369, 5.703], [5.286, 7.34, 8.884], [5.07, 9.003, 1.641], [2.413, 6.608, 5.437], [8.108, 6.88, 7.789], [7.263, 6.896, 3.08], [0.258, 8.54, 3.911], [5.92, 0.529, 7.144], [10.139, 10.203, 6.693], [9.029, 1.823, 4.119], [3.865, 8.292, 9.412], [2.963, 6.572, 1.36], [9.609, 10.751, 2.049], [2.852, 2.734, 9.091], [6.028, 6.838, 4.465], [10.791, 7.353, 2.506], [6.363, 10.199, 1.603], [1.673, 2.898, 10.688], [8.178, 4.139, 2.391], [0.888, 2.855, 4.857], [6.752, 10.764, 8.721], [3.881, 4.0, 3.314], [6.05, 5.771, 0.421], [7.82, 6.307, 10.742], [0.467, 5.403, 2.495], [4.327, 2.814, 2.042], [3.968, 8.892, 3.037], [6.156, 8.604, 5.691], [10.67, 4.173, 7.855], [6.437, 3.165, 9.105]], "W": [[9.946, 3.91, 3.652], [5.636, 2.518, 3.965], [8.137, 7.632, 5.174], [3.872, 6.224, 10.262], [3.055, 8.7, 0.814], [1.781, 4.824, 9.306], [3.044, 10.17, 6.811], [4.86, 6.836, 2.374], [0.354, 1.453, 3.183], [7.479, 0.437, 3.211], [4.29, 2.024, 6.403], [7.688, 9.905, 6.674], [5.985, 4.474, 2.296], [9.886, 8.764, 10.457], [7.432, 1.48, 5.7], [1.086, 0.825, 6.036], [4.953, 1.457, 8.948], [9.835, 2.482, 6.172], [8.94, 8.629, 2.699], [6.275, 8.94, 3.511], [1.483, 7.81, 9.079], [0.488, 2.198, 8.856], [2.917, 2.048, 3.945], [9.019, 0.354, 8.655], [7.565, 5.03, 4.408], [3.277, 1.543, 0.474], [7.765, 3.948, 0.158], [0.801, 6.029, 7.026], [2.257, 10.07, 3.951], [4.825, 3.807, 10.648], [4.447, 0.273, 2.476], [8.675, 3.203, 8.521], [8.106, 10.702, 0.281], [5.12, 10.733, 5.1], [1.104, 8.584, 5.994], [9.945, 10.451, 4.52], [8.944, 5.284, 6.703], [6.185, 1.708, 0.95], [4.065, 8.078, 5.129], [2.525, 4.397, 1.519], [5.231, 9.243, 7.735], [6.581, 3.745, 6.673], [2.984, 10.406, 9.522], [0.641, 9.455, 1.926], [6.982, 7.984, 0.988], [0.684, 10.364, 8.461], [0.317, 0.797, 0.349], [8.948, 2.134, 1.805], [6.727, 5.496, 9.027], [1.904, 4.728, 4.288], [7.448, 8.44, 9.168], [1.864, 3.312, 6.836], [9.126, 6.086, 1.685], [2.105, 7.293, 3.252], [9.714, 5.909, 9.443], [3.414, 6.998, 7.499], [0.932, 6.659, 0.578], [4.673, 5.058, 5.078], [5.361, 10.012, 10.493], [10.706, 3.972, 0.58], [6.123, 6.629, 6.761], [10.443, 6.46, 4.576], [9.815, 8.201, 7.707], [4.307, 4.352, 7.967]]}}, "structure_relaxed_by_dft": {"cubic_cell_side_angstrom": 10.808, "positions_angstrom": {"B": [[1.098, 9.357, 10.616], [2.044, 0.454, 2.07], [2.472, 1.311, 7.922], [9.324, 2.087, 10.374], [7.238, 1.544, 9.558], [2.888, 5.164, 6.331], [0.052, 4.284, 5.745], [5.324, 7.418, 8.952], [5.046, 8.941, 1.628], [2.443, 6.596, 5.422], [8.163, 6.795, 7.894], [7.326, 6.975, 3.059], [0.027, 8.486, 3.971], [5.878, 0.538, 7.065], [10.109, 10.144, 6.689], [9.004, 1.802, 4.136], [3.834, 8.312, 9.404], [2.949, 6.563, 1.422], [9.558, 0.008, 2.123], [2.889, 2.779, 9.048], [6.107, 6.949, 4.534], [10.726, 7.369, 2.561], [6.384, 10.101, 1.569], [1.847, 3.138, 10.574], [8.116, 4.232, 2.376], [0.862, 2.833, 4.858], [6.753, 10.782, 8.662], [3.79, 3.959, 3.368], [5.8, 5.672, 0.554], [8.275, 6.633, 10.456], [0.51, 5.299, 2.494], [4.253, 2.736, 2.083], [3.942, 8.867, 3.034], [6.231, 8.558, 5.66], [10.646, 4.073, 7.73], [6.444, 3.194, 9.14]], "W": [[9.875, 3.933, 3.694], [5.562, 2.452, 3.981], [8.273, 7.772, 5.069], [3.879, 6.248, 10.306], [3.039, 8.656, 0.803], [1.836, 4.879, 9.257], [3.07, 10.21, 6.821], [4.834, 6.751, 2.474], [0.327, 1.486, 3.119], [7.451, 0.445, 3.171], [4.247, 2.039, 6.391], [7.716, 9.922, 6.627], [5.895, 4.321, 2.284], [9.77, 8.484, 10.445], [7.356, 1.528, 5.666], [1.055, 0.826, 6.061], [4.951, 1.434, 8.918], [9.82, 2.392, 6.173], [8.828, 8.715, 2.551], [6.251, 8.918, 3.458], [1.517, 7.789, 9.024], [0.554, 2.216, 8.934], [2.82, 1.952, 3.978], [9.029, 0.392, 8.62], [7.472, 5.114, 4.321], [3.106, 1.593, 0.517], [7.805, 4.027, 0.183], [0.865, 5.971, 6.993], [2.227, 10.043, 3.961], [4.772, 3.775, 10.64], [4.415, 0.238, 2.405], [8.636, 3.159, 8.487], [8.157, 10.66, 0.301], [5.09, 10.693, 5.013], [1.121, 8.586, 5.97], [9.897, 10.46, 4.5], [8.896, 5.238, 6.635], [6.115, 1.669, 0.905], [4.105, 8.058, 5.143], [2.575, 4.42, 1.53], [5.231, 9.254, 7.71], [6.537, 3.759, 6.691], [2.938, 10.4, 9.57], [0.555, 9.462, 1.974], [6.855, 7.745, 0.825], [0.678, 10.318, 8.485], [0.21, 0.655, 0.316], [8.869, 2.198, 1.791], [6.672, 5.61, 9.214], [1.878, 4.709, 4.329], [7.447, 8.513, 9.085], [1.883, 3.312, 6.828], [9.158, 6.113, 1.622], [2.089, 7.359, 3.278], [9.889, 5.768, 9.323], [3.491, 6.994, 7.476], [0.951, 6.754, 0.631], [4.7, 5.161, 5.016], [5.376, 9.937, 10.442], [10.757, 3.943, 0.627], [6.234, 6.619, 6.797], [10.491, 6.381, 4.657], [9.844, 8.123, 7.688], [4.348, 4.356, 7.958]]}}, "notes_on_the_results": {"known_limit": "This method's moduli of metallic glasses are probably too high for r²SCAN, because DFT's stresses are taken along the ions' moves that a learned potential proposes. "}, "run_times": ["melt and quench on the learned potential PET-MAD-S 1.6 (with VASP's single points, to correct its pressure), 6 runs (100 atoms): 8,860 to 8,934 s each on 4 vCPUs (AMD EPYC).", "r²SCAN relaxation in VASP, 6 runs (100 atoms): 934 to 3,564 s each on 16 vCPUs (AMD EPYC, Intel Xeon).", "r²SCAN elastic constants in VASP, 5 runs (100 atoms): 1,424 to 5,267 s each on 16 vCPUs (AMD EPYC, Intel Xeon).", "r²SCAN elastic constants in VASP, with no result: 849 s on 16 vCPUs (AMD EPYC)."]}